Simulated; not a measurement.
{"formula": "Ba2Mg5Zn4", "space_group": "C2/m", "property": "relaxed structure and formation energy", "method": {"name": "r²SCAN", "program": "dft", "known_error": "On alloys and other crystals with few anions or none in our tests, it missed measured formation enthalpies by 0.05 eV per atom and volumes by 1.5% on average. Its competing phases and elements may have used any of our builds. Put on one zero, their energies agreed within 0.13 meV per atom in nine of ten, but about one magnetic run in fifty ended in another state."}, "notes": ["A learned potential took the relaxation's first steps, and DFT finished it. No distortion of lower symmetry was looked for, except any that an order of spins or orbitals brings, so the crystal may be unstable against one.", "The hull is built from a list of measured and predicted phases of these elements, in the same method. Most of those were relaxed by a learned potential and then loosely by DFT, which in a few left the potential's cell as it was.", "The states at the Fermi level are averaged over about 0.1 eV.", "A label such as Mg1 counts that element's sites, in the structure's order.", "The formation energy is relative to bcc Ba, hcp Mg and hcp Zn.", "Our list of phases has no other structure of this formula, so none was compared."], "values": {"formation_energy_eV_per_atom": -0.108, "energy_above_hull_meV_per_atom": 54, "cohesive_energy_eV_per_atom": 1.79, "band_gap_eV": 0.0, "states_at_fermi_level_per_eV_per_atom": 0.55, "unenhanced_sommerfeld_coefficient_mJ_per_K2_per_mol_of_atoms": 1.29, "density_g_per_cm3": 3.68, "volume_Å3_per_atom": 27.01, "magnetic_order": "none", "dimensions_of_bonding": 3, "is_polar": false, "nearest_neighbours_Å": {"Zn–Zn": 2.43, "Mg–Zn": 2.69, "Ba–Zn": 3.44}, "neighbours": {"Ba": "6 Zn at 3.44 to 3.71 Å and 10 Mg at 3.76 to 4.04 Å", "Mg1": "2 Zn at 2.83 Å (180° apart), 4 Mg at 3.13 Å and 4 Ba at 4.04 Å", "Mg2": "4 Zn at 2.69 to 2.93 Å, 4 Mg at 3.13 to 3.51 Å and 4 Ba at 3.76 to 4.04 Å", "Zn1": "1 Zn at 2.43 Å, 5 Mg (2 at 2.73, 1 at 2.83 and 2 at 2.93 Å) and 3 Ba (1 at 3.63 and 2 at 3.71 Å) [2 more Zn at 3.65 Å]", "Zn2": "2 Zn at 2.43 and 2.84 Å, 4 Mg (2 at 2.69 and 2 at 2.83 Å) and 3 Ba (1 at 3.44 and 2 at 3.62 Å)"}, "lowest_mixture_of_other_formulas": [{"formula": "BaZn5", "space_group": "Cmcm", "share_of_atoms": 0.364, "formation_energy_eV_per_atom": -0.26, "structure_is_from": "the Materials Project"}, {"formula": "BaMg9Zn2", "space_group": "I4_1/amd", "share_of_atoms": 0.364, "formation_energy_eV_per_atom": -0.113, "structure_is_from": "Alexandria"}, {"formula": "BaMg2", "space_group": "P6_3/mmc", "share_of_atoms": 0.273, "formation_energy_eV_per_atom": -0.097, "structure_is_from": "the Materials Project"}], "energy_above_that_mixture_meV_per_atom": 54}, "structure": {"cell": {"a": 13.521, "b": 6.373, "c": 8.57, "beta": 126.42}, "sites": [["Ba", "4i", 0.2756, 0, 0.8437], ["Mg", "2a", 0, 0, 0], ["Mg", "8j", 0.0533, 0.2509, 0.3564], ["Zn", "4i", 0.2248, 0, 0.3779], ["Zn", "4i", 0.3808, 0, 0.3214]], "relaxed_in": "r²SCAN", "before_relaxation": {"source": "a calculated one from the Alexandria database", "space_group": "C2/m", "cell": {"a": 13.666, "b": 6.361, "c": 8.704, "beta": 127.36}, "sites": [["Ba", "4i", 0.2819, 0, 0.8435], ["Mg", "2a", 0, 0, 0], ["Mg", "8j", 0.047, 0.2501, 0.3554], ["Zn", "4i", 0.2259, 0, 0.3933], ["Zn", "4i", 0.3684, 0, 0.3067]]}}, "notes_on_the_results": {"notes": ["No lower state came from starting with parallel spins."]}, "run_times": {"relaxation_and_ground_state": ["The learned potential PET-MAD, first guess at the structure, which DFT may not use (11 atoms): 14 s on 4 vCPUs (AMD EPYC).", "r²SCAN single point, 2 runs (11 atoms): 21 s (108 k-points, light settings) and 41 s (36 k-points, spin-polarised) on 4 vCPUs (Intel Xeon).", "r²SCAN single point, 3 runs (11 atoms): from 14 s (108 k-points, spin-polarised, light settings) to 19 s (320 k-points) on 16 vCPUs (Intel Xeon), summing to 51 s.", "r²SCAN relaxation (11 atoms, 144 k-points, 6 steps): 9 s on 16 vCPUs (AMD EPYC).", "r²SCAN single point with band energies (11 atoms, 144 k-points, bands at 222 k-points): 23 s on 16 vCPUs (Intel Xeon).", "Together these used 27 vCPU-minutes."]}}